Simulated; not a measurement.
{"formula": "PbCu2(AsO4)(OH)3·2H2O", "space_group": "P2_1/c", "property": "band gap", "method": {"name": "HSE06, without phonons or spin–orbit coupling, but for the values that name the coupling", "program": "dft", "known_error": "In our tests on nine magnetic oxides of copper, HSE06's gap was always wider than the measured one, by 1.4 eV on average."}, "notes": ["Whether the gap is direct is judged in the zone of the magnetic cell, which is twice as large as the crystal's primitive cell and folds its bands.", "Excitations within a partly filled d shell can absorb light far below this gap.", "That is with the moments along c, and is only an estimate, since a magnet's band edges may be other states in the two methods.", "The remaining notes are on the crystal's structure and ground state.", "r²SCAN binds monovalent Cu in oxides too weakly against divalent Cu and the metal, by about 0.1 eV for each Cu atom in our test against measurement. So it makes Cu₂O unstable against CuO and Cu, though the real one is stable.", "r²SCAN+rVV10 can choose the wrong magnetic order, or give one to a crystal that really has none."], "caution": "The crystal's structure or ground state is in some doubt; see the notes after the results.", "structure": {"cell": {"a": 5.793, "b": 7.972, "c": 18.27, "beta": 105.73}, "sites": [["Pb", "4e", 0.0563, 0.2388, 0.2993], ["Cu", "4e", 0.1256, 0.1363, 0.6191], ["Cu", "4e", 0.3727, 0.6341, 0.8793], ["H", "4e", 0.2764, 0.667, 0.5789], ["H", "4e", 0.1023, 0.6209, 0.361], ["H", "4e", -0.0079, 0.1791, 0.9679], ["H", "4e", 0.2079, 0.4541, 0.9623], ["H", "4e", 0.3057, 0.5806, 0.0598], ["H", "4e", 0.2311, -0.0492, 0.9727], ["H", "4e", 0.6331, 0.5588, 0.5785], ["As", "4e", 0.4739, 0.4666, 0.7109], ["O", "4e", -0.1688, 0.2037, 0.972], ["O", "4e", 0.0857, 0.7334, 0.3391], ["O", "4e", 0.1507, 0.4821, 0.9079], ["O", "4e", 0.2507, -0.036, 0.7273], ["O", "4e", 0.2615, 0.4896, 0.758], ["O", "4e", 0.3264, 0.0407, 0.563], ["O", "4e", 0.4728, 0.6289, 0.6519], ["O", "4e", 0.4124, 0.2145, 0.1568], ["O", "4e", 0.218, 0.0447, 0.9363]], "relaxed_in": "r²SCAN+rVV10", "starting_structure": "a measured one from the Crystallography Open Database"}, "values": {"band_gap_eV": 4.06, "gap_type": "direct", "least_direct_gap_eV": 4.06, "band_gap_with_spin_orbit_eV": 4.05, "sizes_of_the_largest_moments_within_atomic_spheres_μB": {"Cu": 0.76}}, "ground_state": {"method": "r²SCAN+rVV10", "program": "dft", "energy_above_hull_meV_per_atom": 23, "band_gap_eV": 1.76, "band_gap_with_spin_orbit_eV": 1.74, "magnetic_order": "antiferromagnetic"}, "notes_on_the_results": {"notes": ["The gap with spin–orbit coupling is HSE06's, less the 0.01 eV that the coupling takes from the gap in r²SCAN+rVV10 on this structure.", "The remaining notes are on the crystal's structure and ground state.", "The crystal's relaxation moved far from the starting structure."]}, "run_times": {"this_property": ["HSE06 single point with band energies (160 atoms, 4 k-points, bands at 2 k-points, spin-polarised): 5.2 min on 32 vCPUs (Intel Xeon)."]}}